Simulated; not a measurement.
{"formula": "MgV2O6", "space_group": "Pbcn", "property": "quasiparticle band gap", "method": {"name": "G₀W₀ from r²SCAN with the DFT code's correction for the incomplete basis, without phonons or spin–orbit coupling", "program": "The DFT code, with the basis correction from", "known_error": "In our tests on 28 compounds of Ti, V or Cr, G₀W₀ from r²SCAN with the basis correction and the self-energy's diagonal alone missed 9 measured band gaps by 0.3 eV on average (by 6% in the median) and by 0.9 at worst, and was too wide in 7 and too narrow in 2. It lay from 0.27 eV below to 2.61 eV above the 19 measured optical gaps, which excitons can lower, and differed from them by 32% in the median. Spin–orbit coupling was included in 24 of those tests."}, "notes": ["Excitons absorb light below this gap: by some tens of meV in a covalent semiconductor, by up to several tenths of an eV in an oxide, and by 1 to 4 eV where molecular ions or separate groups, such as NO₂⁻ or VO₄³⁻, hold them.", "Coordinates of k are in the reciprocal axes of the conventional cell.", "The remaining notes are on the crystal's structure and ground state.", "A real form can lie above another if it is made at high pressure or temperature. DFT can also misrank two forms, as r²SCAN puts rutile above anatase, and hcp Co above bcc."], "caution": "The crystal's structure or ground state is in some doubt; see the notes after the results.", "structure": {"cell": {"a": 13.548, "b": 5.57, "c": 4.8}, "sites": [["Mg", "4c", 0, 0.1825, 0.25], ["V", "8d", 0.1624, 0.3154, 0.7452], ["O", "8d", 0.0837, 0.1219, 0.6022], ["O", "8d", 0.0986, 0.401, 0.0476], ["O", "8d", 0.2464, 0.3617, 0.4021]], "relaxed_in": "r²SCAN", "starting_structure": "a calculated one from the Materials Project"}, "values": {"band_gap_eV": 3.4, "gap_type": "indirect", "valence_top_at": "Γ", "conduction_bottom_at": "near k = (0, 0.36, 0)", "least_direct_gap_eV": 3.46, "least_direct_gap_at": "near k = (0, 0.25, 0)", "numerical_error_eV": 0.25, "quasiparticle_weight_at_valence_top": 0.72, "quasiparticle_weight_at_conduction_bottom": 0.71, "gap_between_the_same_states_in_r²SCAN_eV": 2.48, "gap_between_the_same_states_with_bare_exchange_eV": 14.3}, "ground_state": {"method": "r²SCAN", "program": "dft", "energy_above_hull_meV_per_atom": 21, "band_gap_eV": 2.48, "magnetic_order": "none"}, "notes_on_the_results": {"notes": ["On 18 k-points, with the screening and the empty bands cut off at 100 eV, G₀W₀'s gap is an unconverged 3.72 eV between the final edge states. Extrapolating the mesh, from 9 and 18 points, changes that by −0.01 eV. The DFT code's own correction for the incomplete basis, taken from two further runs on that finer mesh, one without it and one with it and with the program's own choice of bands and screening cutoff, changes it by −0.31 eV. The numerical error is about ±0.25 eV, mostly from the basis. The basis's share of that error isn't measured for this crystal, but is taken as 40% of the correction, and at least 0.25 eV.", "The compact d levels of V converge very slowly with the basis in GW, so where they form a band edge, the gap rests on the DFT code's correction for that basis, and may be off by a few tenths of an eV. Its accuracy isn't established for V, where the error may be larger.", "As is usual, this G₀W₀ takes only the self-energy's diagonal, and linearises the quasiparticle equation. The weights Z are from the runs without the basis correction.", "The DFT code gives the quasiparticle levels and their correction for the basis, and our own scripts extrapolate them in k-points and interpolate them onto a denser mesh of k-points.", "The remaining notes are on the crystal's structure and ground state.", "The crystal lies 21 meV per atom above another structure of this formula, one built by analogy with a form of NiV₂O₆, in space group C2/c.", "Another structure of this formula, a measured one (COD 1522587) in space group C2/m, lies 8 meV per atom below the crystal."]}, "run_times": {"this_property": ["G₀W₀@r²SCAN quasiparticle energies with their ground state, 2 runs (36 atoms, 967 bands, 100 eV screening cutoff): 40 s (9 k-points) and 79 s (18 k-points) on 16 vCPUs.", "r²SCAN single point with band energies (36 atoms, 24 k-points, bands at 6 k-points): 23 s on 4 vCPUs (AMD EPYC).", "G₀W₀@r²SCAN quasiparticle energies without the basis correction, with their ground state (36 atoms, 18 k-points, 967 bands, 100 eV screening cutoff): 8.4 min on 4 vCPUs (Intel Xeon).", "G₀W₀@r²SCAN quasiparticle energies with the basis correction, with their ground state (36 atoms, 18 k-points, 704 bands, 101 eV screening cutoff): 10 min on 4 vCPUs (Intel Xeon).", "Together these used 1.8 vCPU-hours."]}}